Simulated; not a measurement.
{"property": "adsorption energy", "adsorbate": "Sn(NMe2)4", "adsorbate_name": "tetrakis(dimethylamido)tin", "adsorbate_formula": "C8H24N4Sn", "surface": "bare rutile TiO₂(110)", "series": ["Adsorption of the compounds M(NMe2)4 on bare rutile TiO₂(110), changing the central atom M", "Adsorption of Sn(NMe2)4 on rutile TiO₂(110), changing how the surface is ended"], "definition": "The energy of the slab with one adsorbate, less those of the relaxed clean slab and the free adsorbate, so that a negative one means binding. It has no zero-point, thermal or spin–orbit term.", "method": "Plane-wave PAW DFT, with a dipole correction and Gaussian smearing of 0.01 eV, extrapolated to none. r²SCAN+rVV10 relaxed the slabs at a cutoff of 570 eV with a shifted 2×2 mesh. rev-vdW-DF2, RPBE-D3, HSE06-D3 and ωB97M-V are self-consistent single points on those structures, at 510 eV (570 for ωB97M-V). D3 is the dftd3 library's, with zero damping for RPBE and Becke–Johnson damping for HSE06. The free adsorbate is in a box, at Γ, relaxed from a conformer that the learned potential OrbMol chose. The DFT code's cutoffs are the middle of a smooth edge, and its single points have its search for lower electronic states. The slab's runs have no spin, and that with the adsorbate was tested for a magnetic state.", "slab": "The slab was cut from the bulk crystal, with 3 trilayers, of which the lowest is held. Its back has split water, which stands in for the crystal below. Its cell has 78 O, 12 H and 36 Ti, and one adsorbate on one side, which is 0.87 per nm².", "search": "The learned potential PET-MAD with D3 and another learned potential proposed poses from 240 starts and 48 further moves. DFT took a few steps in 13 trials, and went on to relax 4. The search was for the whole molecule, and didn't look for its reactions, whose products may lie much lower. Starts were put in contact, so a barrier may lie between the gas and a structure here.", "known_errors": "Against 25 measured energies of small molecules on bare MgO, TiO₂ and ZnO, r²SCAN+rVV10 passed our check. It missed them by 0.12 eV on average (20% of their mean), always binding too strongly, and changes between like cases by 0.08 eV (23%). The other methods' errors in the energies were 9% in rev-vdW-DF2, 17% in RPBE-D3, 24% in HSE06-D3 and 19% in ωB97M-V. None of those adsorbates had Sn, so this case counts as unchecked. In 76 adsorptions of molecules on silicon and, less often, its oxide and nitride, mostly weak ones, the mean differences from our values corrected to CCSD(T) were 8% (0.05 eV) for r²SCAN+rVV10, 10% for rev-vdW-DF2, 12% for ωB97M-V, 15% for RPBE-D3 and 17% for HSE06-D3. In 70 random cases, two searches that were at least as thorough as this one differed by over 0.05 eV in five (by up to 1.2 eV, or about 50%), and in a sixth only one of them found a minimum with the molecule whole. So a lower structure is missed in a few per cent or more. In 25 cases, 1.3 to 2 times the area moved the energy by 0.02 eV on average (1%), and 0.19 at most. In 27 cases on nine crystalline faces, a slab half as thick again moved it by 0.01 eV on average (1%) and 0.08 at most, but on rutile TiO₂(110) the thickness moved it by up to 0.3 eV (12%).", "notes": ["Binding on this face swings with the number of layers. On the bare slab, split water is bound about 0.1 eV (8%) more strongly than the mean for six and seven layers, and NH₃ within 2% of it. The slab's highest filled level lies in its lower half, about 0.3 eV inside the upper half's gap."], "adsorption_energy_eV": {"r²SCAN+rVV10": -2.13, "rev-vdW-DF2": -1.7, "RPBE-D3": -1.9, "HSE06-D3": -2.26, "ωB97M-V": -2.25}, "agreement": "The 5 functionals agree on the sign. They span 0.56 eV, or 26% of r²SCAN+rVV10's value.", "lower_product_from_another_start": {"about": "So in r²SCAN+rVV10 the whole adsorbate is at best metastable. The barrier to this wasn't calculated and may be high, and other products may lie lower.", "binding": "It is split into C6H18N3Sn (bonded to the surface's O and Ti) and C2H6N (bonded to the surface's Ti). Within the adsorbate 1 Sn–N bond opened. Within the slab 1 Ti–O bond opened.", "energy_from_the_same_zero_eV": {"r²SCAN+rVV10": -3.23, "rev-vdW-DF2": -2.77, "RPBE-D3": -2.95, "HSE06-D3": -3.48, "ωB97M-V": -3.39}}, "log10_of_the_desorption_rate_per_s": {"about": "Only an estimate, which takes the binding energy for the barrier. Its prefactor of 1e16 per second is assumed, and could be off by two or three powers of ten. Each 0.1 eV of error in the energy is about another, and r²SCAN+rVV10 mostly binds too strongly, so the true rate is probably higher, and may lie outside the range. A reaction may come first.", "150 °C": {"r²SCAN+rVV10": -9, "range_over_the_functionals": [-11, -4]}, "300 °C": {"r²SCAN+rVV10": -3, "range_over_the_functionals": [-4, 1]}}, "in_r²SCAN+rVV10": {"geometry": {"about": "A bond here is a distance within 0.4 Å of the sum of two covalent radii, or 0.3 Å with H.", "binding": "2 of its N are each bonded to 1 Ti of the surface.", "bonds_to_the_surface": {"adsorbate N (which had bonds to 2 C and 1 Sn) to surface Ti (which had bonds to 5 O)": {"ang": [2.37, 2.4], "bond_index_ICOBI": [0.34, 0.33]}}, "height_of_its_lowest_N_over_the_outermost_O_ang": 1.2, "its_most_changed_bonds_free_and_adsorbed_ang": {"Sn–N": [[2.033, 2.159], [2.033, 2.14], [2.033, 2.047], [2.033, 2.024]], "C–N": [[1.45, 1.482], [1.451, 1.483], [1.451, 1.482], [1.451, 1.479]], "C–H": [[1.102, 1.091], [1.102, 1.093], [1.091, 1.082], [1.091, 1.082]]}, "largest_move_in_the_slab_but_for_H_ang": {"Ti": 0.25}, "shortest_distance_to_its_periodic_images_ang": 4.3}, "parts_of_the_energy_eV": {"straining_the_slab": 0.95, "straining_the_adsorbate": 1.08, "between_its_periodic_images_without_the_slab": -0.02, "joining_the_two_in_those_shapes": -4.14}, "rVV10's_term_within_the_whole_eV": -1.06, "bader_charges_e": {"net_on_the_adsorbate's_atoms": 0.24, "at_its_closest_bonds_before_and_after": {"adsorbate N (which had bonds to 2 C and 1 Sn)": [-1.24, -1.19], "surface Ti (which had bonds to 5 O)": [2.33, 2.35]}}, "dipole_of_the_free_adsorbate_debye": 0.0, "shift_of_the_vacuum_level_on_adsorption_eV": -1.37, "other_relaxed_structures": [{"binding": "2 of its N are each bonded to 1 Ti of the surface.", "closest_bonds": ["adsorbate N (which had bonds to 2 C and 1 Sn) to surface Ti (which had bonds to 5 O), 2.40 Å", "adsorbate N (which had bonds to 2 C and 1 Sn) to surface Ti (which had bonds to 5 O), 2.40 Å"], "energy_from_the_same_zero_eV": -2.05}], "structure": {"about": "In Å, from the slab's nearest atom, with z along the outward normal.", "cell_ang": [[10.972, 0.0, 0.0], [3.312, 10.46, 0.0], [0.0, 0.0, 34.0]], "adsorbate": ["Sn 1.44 -4.42 2.19", "C 1.60 -1.51 1.81", "N 2.27 -2.69 1.21", "C 3.68 -2.57 1.64", "H 2.05 -0.60 1.39", "H 1.76 -1.50 2.89", "H 0.55 -1.49 1.57", "H 4.28 -3.42 1.34", "H 3.73 -2.44 2.73", "H 4.12 -1.66 1.21", "C 1.45 -4.42 5.24", "N 0.94 -3.75 4.06", "C 0.15 -2.60 4.45", "H 1.99 -5.32 4.97", "H 0.63 -4.69 5.91", "H 2.12 -3.76 5.81", "H 0.74 -1.88 5.02", "H -0.28 -2.08 3.60", "H -0.69 -2.92 5.10", "C 2.53 -7.33 2.57", "N 2.64 -5.91 2.85", "C 4.00 -5.54 3.18", "H 2.87 -7.87 3.46", "H 1.51 -7.63 2.36", "H 3.16 -7.65 1.72", "H 4.36 -6.21 3.98", "H 4.05 -4.52 3.57", "H 4.69 -5.62 2.33", "C -1.39 -3.77 1.82", "N -0.44 -4.75 1.23", "C -0.93 -6.06 1.71", "H -1.11 -2.75 1.56", "H -1.43 -3.88 2.91", "H -2.38 -3.95 1.42", "H -0.30 -6.87 1.37", "H -1.95 -6.24 1.33", "H -1.00 -6.07 2.80"], "nearest_atoms_of_the_slab": ["O 0.00 0.00 0.00", "O -2.37 -1.75 0.01", "O 1.46 -6.99 -0.02", "O 3.86 -5.28 0.01", "Ti 1.99 -2.69 -1.14", "O 6.26 -3.56 0.03", "Ti -0.40 -4.48 -1.15", "O -0.87 -8.78 0.02", "O 2.45 -0.81 -1.04", "O -2.34 -4.33 -1.03", "O 3.92 -2.80 -1.17", "O -0.91 -6.33 -1.17", "Ti 4.34 -0.94 -1.43", "Ti 5.09 -4.44 -1.08", "Ti 0.32 -7.95 -1.09", "O 0.05 -2.57 -0.95", "O 3.89 -7.81 -1.04", "Ti -2.80 -6.15 -1.43", "Ti 1.23 0.83 -1.06", "Ti -3.53 -2.67 -1.06", "O 1.52 -4.56 -1.08", "Ti -1.14 -0.94 -1.07", "Ti 2.72 -6.20 -1.09", "O 6.25 -1.06 -1.10", "O -3.26 -8.02 -1.10", "O 4.83 0.92 -1.05", "O -4.72 -6.07 -1.05", "Ti 3.42 -9.67 -1.42"]}}, "orbital_levels_from_the_vacuum_eV": {"about": "A thin slab's edges differ from a thick crystal's, and may be those of either face. An empty level within 1.2 eV of the vacuum is left out.", "r²SCAN+rVV10": {"clean_slab_over_the_whole_zone": {"highest_filled": -7.53, "lowest_empty": -5.3}, "free_adsorbate": {"highest_filled": -4.72}, "clean_slab_on_the_mesh": {"highest_filled": -7.59, "lowest_empty": -5.22}, "with_the_adsorbate_on_the_mesh": {"highest_filled": -4.98, "lowest_empty": -3.8, "shares_of_those_on_the_adsorbate": [0.99, 0.0]}}, "HSE06": {"clean_slab_over_the_whole_zone": {"highest_filled": -8.26, "lowest_empty": -4.88}, "free_adsorbate": {"highest_filled": -5.41}, "clean_slab_on_the_mesh": {"highest_filled": -8.33, "lowest_empty": -4.82}, "with_the_adsorbate_on_the_mesh": {"highest_filled": -5.63, "lowest_empty": -3.41, "shares_of_those_on_the_adsorbate": [0.99, 0.0]}}}, "runs_below": "They are those on the slab with its adsorbate, and any that ran out of memory. The references' had like inputs, and are left out with their warnings. The first steps were stopped after six on purpose, which the DFT code can call a failure.", "run_times": ["run in the DFT code that needed more memory: 44 s on 8 vCPUs (AMD EPYC).", "relaxations with a learned potential, and not DFT (163 atoms): 38 s on one shared H100.", "search for poses with the learned potential PET-MAD-S 1.6.0 and D3 (163 atoms): 1,905 s on 16 vCPUs (Intel Xeon).", "r²SCAN+rVV10 first steps from several poses in the DFT code, 4 runs (163 atoms): 1,273 to 1,874 s each on 8 vCPUs (AMD EPYC, Intel Xeon).", "r²SCAN+rVV10 relaxation, 4 runs (163 atoms): 494 to 1,728 s each on 8 vCPUs (AMD EPYC, Intel Xeon).", "r²SCAN+rVV10 single point, 3 runs (163 atoms): 520 to 1,632 s each on 16 vCPUs (AMD EPYC, Intel Xeon).", "rev-vdW-DF2 and RPBE single points, 2 runs (163 atoms): 263 to 276 s each on 8 vCPUs (Intel Xeon).", "HSE06 single point, 2 runs (163 atoms): 1,516 to 2,178 s each on 16 vCPUs (Intel Xeon).", "run in the DFT code that needed more memory, 2 runs: 5,109 to 7,058 s each on 16 vCPUs (Intel Xeon).", "ωB97M-V single point, 2 runs (163 atoms): 2,939 to 4,703 s each on 32 vCPUs (AMD EPYC, Intel Xeon)."]}